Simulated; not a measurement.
{"layers_of": "N(CH3)2", "formula": "C2H6N", "series": "Only the coverage changes.", "face": "C54-TiSi₂(131)", "about": "Part of a network of reactions for the thermal atomic layer deposition of TiSi2 on itself. The slab was cut from the crystal at rev-vdW-DF2's lattice (a = 4.805, b = 8.267, c = 8.541 Å), and is 7.5 Å thick, with its lowest 50% of atoms held and Si and Ti outermost. In rev-vdW-DF2 its surface energy is 10% above that of the lowest face that was tried, (111), at chemical potentials midway between those of the film's equilibria with its two neighbouring solids. In rev-vdW-DF2's tests of this slab with Cl, CO and an adatom, a finer k-mesh than the energies' moved an energy of adsorption by up to 0.01 eV (0.8%), a wider cell (where the site was the same) by 0.008 eV (0.5%), and more held layers by 0.01 eV (0.7%), where the percentages are of those energies' mean size. By rev-vdW-DF2's static energies this ending would take up more Si even at the film's Si-poor limit, so a lone fragment here binds to a face that would probably be partly covered. The film is taken to be this form of the crystal, though it may grow in another, or be amorphous.", "method": "Plane-wave PAW DFT in our DFT code. rev-vdW-DF2 made the structures and vibrations, from starts that learned potentials proposed, and r²SCAN+rVV10, optB88-vdW and RPBE are single points on those structures. optB88-vdW is close kin to rev-vdW-DF2, so their agreement shows little. RPBE has no dispersion, so it binds large fragments too weakly, to the slab and to each other. A star marks what is adsorbed. Energies are electronic, with no zero-point energy unless they say so. PET-MAD ran with D3 dispersion. The slab is Ti24Si48, with its lowest 36 atoms held, in a cell of 1.11 nm² by 25 Å, with a dipole correction. Its k-mesh is 2×2 shifted for structures and 3×3 shifted for energies, which are extrapolated from a Gaussian smearing of 0.2 eV. Each energy had a search for lower electronic states. rev-vdW-DF2's also tested for a magnet, and the other methods have spin only where it found one. Each layer is the lowest that was found with every copy whole and touching the slab, and with no atom of the slab over about 1.8 Å from its site. It has to repeat with the cell, so an order that doesn't fit is missed. Copies may not come within bonding distance, of about 1.25 single bonds, except by metal, Si or B atoms, or as bare P. Nothing here tests a layer against breaking up, or against a compound of the film.", "known_errors": ["Against 9 binding energies of H, O and small molecules on Ru, Rh and Ir, derived from measurements, the mean absolute error was 0.33 eV (29% of the mean size) in rev-vdW-DF2, 0.49 (43%) in r²SCAN+rVV10, 0.33 (29%) in optB88-vdW and 0.29 (25%) in RPBE. In rev-vdW-DF2, all of them were too strong. RPBE's error is mostly that of NH₃ and two alkanes, which it binds too weakly or not at all. In rev-vdW-DF2, 7 differences between them of over 0.2 eV (0.61 on average) were 25% off, and 100% had the right sign. So rev-vdW-DF2 missed our pass mark (0.2 eV and 25%, with differences under 50% off and 85% right in sign). Trends between faces are barely tested. No measured case had a halogen, a precursor or a large ligand, or was on Mo or a compound.", "Against the 7 densest layers seen in vacuum on Ru and Rh, the mean absolute error was 0.10 of a layer (17% of the mean size) in rev-vdW-DF2, 0.14 (23%) in r²SCAN+rVV10, 0.10 (17%) in optB88-vdW and 0.08 (14%) in RPBE. Ours end where one more molecule binds by under 30 kT, partly at assumed temperatures, and Cl's and Br's were 56% and 31% too dense in rev-vdW-DF2, though slow sticking may limit the measured ones. Against 2 measured falls of binding with coverage on Ru, the mean absolute error was 0.18 eV (41% of the mean size) in rev-vdW-DF2, 0.15 (34%) in r²SCAN+rVV10, 0.18 (40%) in optB88-vdW and 0.07 (16%) in RPBE. So rev-vdW-DF2 met our pass mark (20% in the layers, and 0.2 eV and 50% in the falls). No measured case was of a large ligand, or on Mo or a compound.", "For 42 random fragments and faces, a search twice as long from another seed differed by 0.010 eV a copy on average over 216 counts (4% of their mean change with coverage), and 0.24 at worst, where no atom of the slab had moved by over 0.8 Å. Where one had, it was 0.037 eV a copy on average over 69 counts (11% of their mean change with coverage), and 0.23 at worst.", "In 54 random cases with no spin in the narrower cells, VASP's r²SCAN+rVV10 gave the changes in a copy's mean energy with coverage within 0.011 eV of this program's on average (2.4% of their mean size), and 0.05 eV at worst."], "search": "At each count the learned potential PET-MAD began 48 to 96 relaxations, of ordered and random arrangements and of changes to the lowest. Another learned potential also ranked the lowest, with short anneals. DFT relaxed up to 5 of each count, and a lower one may exist.", "reaction": "2 CH4(g) + NH3(g) → N(CH3)2* + 2.5 H2(g)", "how_to_read": "A further copy's energy is the mean for those added since the row before. Structures have z from the clean slab's highest atom, and leave out H. Distances between copies leave out H.", "clean_face_in_rev-vdW-DF2": {"sides_Å": [[11.3, 0.0], [-0.33, 9.78]], "repeats_of_its_smallest_cell": 3, "work_function_eV": 4.38, "highest_atoms_Å": "Si 7.23 2.15 -2.34; Si 3.25 8.67 -2.34; Si 10.89 5.41 -2.34; Ti 9.73 1.04 -2.31; Ti 5.75 7.56 -2.31; Ti 2.09 4.30 -2.31; Si 4.61 3.26 -2.24; Si 0.95 0.00 -2.24; Si 8.27 6.52 -2.24; Si 8.34 4.55 -0.61; Si 4.68 1.29 -0.61; Si 0.70 7.81 -0.61; Ti 10.79 3.55 -0.62; Ti 7.13 0.28 -0.62; Ti 3.15 6.81 -0.62; Si 1.98 2.47 -0.55; Si 9.29 8.99 -0.55; Si 5.63 5.73 -0.55; Si 11.26 1.05 -0.03; Si 7.28 7.57 -0.03; Si 3.62 4.31 -0.03; Ti 6.21 3.27 -0.07; Ti 2.55 0.00 -0.07; Ti 9.87 6.53 -0.07; Si 8.75 2.11 0.00; Si 4.76 8.63 0.00; Si 1.10 5.37 0.00"}, "layers": [{"copies": 1, "per_nm²": 0.9, "each_further_copy_eV": {"rev-vdW-DF2": 0.68, "r²SCAN+rVV10": 0.93, "optB88-vdW": 0.57, "RPBE": 1.68, "range": "1.11 eV, 115% of their mean size (0.36 eV without RPBE)", "signs": "agree"}, "in_rev-vdW-DF2": {"copies_by_their_bonds": {"N to 1 Ti": 1}, "bonds_to_the_slab_Å": {"N–Ti": "1.92"}, "mean_bader_charge_e": -0.43, "work_function_eV": 4.17, "largest_move_of_a_slab_atom_Å": 0.21, "structure_Å": "C 6.06 2.40 2.78; N 6.22 3.63 2.02; C 6.33 4.79 2.88"}}, {"copies": 2, "per_nm²": 1.8, "each_further_copy_eV": {"rev-vdW-DF2": 0.65, "r²SCAN+rVV10": 0.89, "optB88-vdW": 0.52, "RPBE": 1.71, "range": "1.19 eV, 126% of their mean size (0.37 eV without RPBE)", "signs": "agree"}, "mean_of_all_copies_eV": {"rev-vdW-DF2": 0.66, "r²SCAN+rVV10": 0.91, "optB88-vdW": 0.55, "RPBE": 1.7}, "in_rev-vdW-DF2": {"copies_by_their_bonds": {"N to 1 Ti": 2}, "bonds_to_the_slab_Å": {"N–Ti": "1.92 to 1.93"}, "to_the_nearest_other_copy_Å": "3.81", "mean_bader_charge_e": -0.44, "work_function_eV": 4.04, "largest_move_of_a_slab_atom_Å": 0.21, "structure_Å": "C 9.55 5.76 2.76; N 9.85 6.98 2.01; C 9.95 8.14 2.86; C 2.74 -1.08 2.85; N 2.59 0.13 2.05; C 2.56 1.31 2.89"}}, {"copies": 3, "per_nm²": 2.7, "each_further_copy_eV": {"rev-vdW-DF2": 0.63, "r²SCAN+rVV10": 0.89, "optB88-vdW": 0.49, "RPBE": 1.74, "range": "1.25 eV, 133% of their mean size (0.40 eV without RPBE)", "signs": "agree"}, "mean_of_all_copies_eV": {"rev-vdW-DF2": 0.65, "r²SCAN+rVV10": 0.9, "optB88-vdW": 0.53, "RPBE": 1.71}, "in_rev-vdW-DF2": {"copies_by_their_bonds": {"N to 1 Ti": 3}, "bonds_to_the_slab_Å": {"N–Ti": "1.91 to 1.93"}, "to_the_nearest_other_copy_Å": "3.76 to 3.88", "mean_bader_charge_e": -0.45, "work_function_eV": 3.96, "largest_move_of_a_slab_atom_Å": 0.22, "structure_Å": "C 2.31 1.27 2.90; N 2.55 0.10 2.06; C 2.83 -1.06 2.89; C 10.09 8.12 2.86; N 9.90 6.98 2.00; C 9.53 5.78 2.75; C 5.86 4.53 2.91; N 6.14 3.39 2.06; C 6.28 2.18 2.86"}}, {"copies": 4, "per_nm²": 3.6, "each_further_copy_eV": {"rev-vdW-DF2": 1.24, "r²SCAN+rVV10": 1.38, "optB88-vdW": 1.14, "RPBE": 2.82, "range": "1.68 eV, 102% of their mean size (0.24 eV without RPBE)", "signs": "agree"}, "mean_of_all_copies_eV": {"rev-vdW-DF2": 0.8, "r²SCAN+rVV10": 1.02, "optB88-vdW": 0.68, "RPBE": 1.99}, "in_rev-vdW-DF2": {"copies_by_their_bonds": {"N to 1 Ti": 3, "N to 1 Si and 1 Ti": 1}, "bonds_to_the_slab_Å": {"N–Si": "1.88", "N–Ti": "1.94 to 2.39"}, "to_the_nearest_other_copy_Å": "3.31 to 3.69", "mean_bader_charge_e": -0.53, "work_function_eV": 3.72, "largest_move_of_a_slab_atom_Å": 0.53, "structure_Å": "C 1.86 1.28 2.93; N 2.38 0.21 2.10; C 2.69 -0.96 2.91; C 5.52 1.99 2.87; N 6.18 2.96 2.03; C 7.18 3.72 2.77; C 2.16 5.02 2.29; N 3.31 5.38 1.44; C 4.40 5.74 2.37; C 10.05 5.58 2.97; N 9.79 6.70 2.09; C 9.55 7.90 2.87"}}, {"copies": 5, "per_nm²": 4.5, "each_further_copy_eV": {"rev-vdW-DF2": 1.58, "r²SCAN+rVV10": 1.73, "optB88-vdW": 1.5, "RPBE": 3.37, "range": "1.87 eV, 91% of their mean size (0.23 eV without RPBE)", "signs": "agree"}, "mean_of_all_copies_eV": {"rev-vdW-DF2": 0.96, "r²SCAN+rVV10": 1.16, "optB88-vdW": 0.84, "RPBE": 2.26}, "in_rev-vdW-DF2": {"copies_by_their_bonds": {"N to 1 Ti": 3, "N to 1 Si and 1 Ti": 2}, "bonds_to_the_slab_Å": {"N–Si": "1.86 to 1.90", "N–Ti": "1.94 to 2.46"}, "to_the_nearest_other_copy_Å": "3.19 to 3.40", "mean_bader_charge_e": -0.59, "work_function_eV": 3.46, "largest_move_of_a_slab_atom_Å": 0.5, "structure_Å": "C 6.25 2.18 2.84; N 6.52 3.38 2.07; C 7.15 4.38 2.91; C 10.23 5.81 3.05; N 9.62 6.78 2.15; C 8.94 7.79 2.94; C 1.52 -1.04 2.97; N 2.34 -0.28 2.08; C 3.38 0.46 2.78; C 9.72 1.60 2.27; N 10.87 2.02 1.45; C 11.92 2.38 2.41; C 2.20 5.21 2.31; N 3.32 5.52 1.41; C 4.40 5.96 2.31"}}, {"copies": 6, "per_nm²": 5.4, "each_further_copy_eV": {"rev-vdW-DF2": 2.17, "r²SCAN+rVV10": 2.22, "optB88-vdW": 2.09, "RPBE": 4.23, "range": "2.14 eV, 80% of their mean size (0.13 eV without RPBE)", "signs": "agree"}, "mean_of_all_copies_eV": {"rev-vdW-DF2": 1.16, "r²SCAN+rVV10": 1.34, "optB88-vdW": 1.05, "RPBE": 2.59}, "in_rev-vdW-DF2": {"copies_by_their_bonds": {"N to 1 Ti": 3, "N to 1 Si and 1 Ti": 3}, "bonds_to_the_slab_Å": {"N–Si": "1.89", "N–Ti": "1.96 to 2.39"}, "to_the_nearest_other_copy_Å": "3.05", "mean_bader_charge_e": -0.62, "work_function_eV": 3.26, "largest_move_of_a_slab_atom_Å": 0.53, "structure_Å": "C 6.44 2.33 2.91; N 6.60 3.53 2.11; C 7.08 4.59 2.96; C 10.09 5.60 2.91; N 10.25 6.79 2.11; C 10.74 7.85 2.96; C 2.78 -0.93 2.91; N 2.94 0.27 2.11; C 3.42 1.33 2.96; C 9.67 1.90 2.25; N 10.84 2.14 1.40; C 11.91 2.36 2.38; C 5.68 8.42 2.25; N 6.86 8.66 1.41; C 7.93 8.88 2.38; C 2.02 5.16 2.25; N 3.20 5.40 1.41; C 4.27 5.62 2.38"}}, {"copies": 7, "per_nm²": 6.3, "each_further_copy_eV": {"rev-vdW-DF2": 4.63, "r²SCAN+rVV10": 4.92, "optB88-vdW": 4.52, "RPBE": 6.79, "range": "2.27 eV, 44% of their mean size (0.40 eV without RPBE)", "signs": "agree"}, "mean_of_all_copies_eV": {"rev-vdW-DF2": 1.65, "r²SCAN+rVV10": 1.85, "optB88-vdW": 1.55, "RPBE": 3.19}, "in_rev-vdW-DF2": {"copies_by_their_bonds": {"N to 1 Ti": 2, "H to 1 Ti; N to 2 Si": 2, "H to 1 Ti; N to 1 Ti": 1, "N to 1 Si": 1, "N to 1 Si and 1 Ti": 1}, "bonds_to_the_slab_Å": {"H–Ti": "2.03 to 2.14", "N–Si": "1.82 to 1.98", "N–Ti": "2.00 to 2.26"}, "to_the_nearest_other_copy_Å": "2.80 to 3.04", "mean_bader_charge_e": -0.69, "work_function_eV": 3.04, "largest_move_of_a_slab_atom_Å": 0.46, "structure_Å": "C 1.50 0.97 2.99; N 2.36 0.09 2.22; C 3.17 -0.58 3.21; C 1.57 4.45 2.64; N 2.14 5.15 1.48; C 2.59 6.48 1.89; C 6.73 1.07 2.14; N 7.07 2.47 2.14; C 7.37 2.92 3.49; C 10.25 2.80 1.96; N 10.01 1.51 1.32; C 9.69 0.48 2.31; C 9.58 5.58 2.98; N 10.29 6.58 2.19; C 11.08 7.41 3.08; C 5.57 7.92 2.53; N 6.91 7.74 2.05; C 7.75 7.85 3.22; C 4.18 2.73 2.62; N 4.63 3.77 1.69; C 5.17 4.90 2.46"}}, {"copies": 8, "per_nm²": 7.2, "mean_of_all_copies_eV": {"rev-vdW-DF2": 2.23, "r²SCAN+rVV10": 2.41, "optB88-vdW": 2.1, "RPBE": 3.8}, "in_rev-vdW-DF2": {"copies_by_their_bonds": {"N to 1 Si and 1 Ti": 4, "N to 1 Ti": 2, "C to 1 Ti; N to 1 Ti": 1, "N to 1 Si": 1}, "bonds_to_the_slab_Å": {"C–Ti": "2.61", "N–Si": "1.82 to 1.93", "N–Ti": "1.97 to 2.43"}, "to_the_nearest_other_copy_Å": "2.69 to 2.85", "mean_bader_charge_e": -0.67, "work_function_eV": 3.02, "largest_move_of_a_slab_atom_Å": 1.64, "structure_Å": "C 6.67 2.43 2.70; N 5.66 3.36 2.26; C 4.81 3.74 3.38; C 10.39 4.97 3.29; N 9.82 6.28 3.12; C 9.85 6.95 4.41; C 3.07 -0.71 3.59; N 3.05 0.03 2.33; C 3.47 1.35 2.73; C 9.51 2.15 1.94; N 10.84 2.23 1.36; C 11.78 2.22 2.49; C 5.52 9.23 2.19; N 6.80 8.79 1.62; C 7.83 9.16 2.61; C 2.05 4.42 1.85; N 2.98 5.29 1.16; C 3.78 6.12 2.05; C 5.89 7.03 4.20; N 6.65 6.39 3.14; C 7.37 5.27 3.72; C 0.96 7.13 2.24; N -0.04 7.96 1.58; C -0.27 9.12 2.43"}}], "denser_layers": "The search stopped once further copies bound over 3.5 eV more weakly than a lone one on PET-MAD. Beyond 6 in the cell further copies bind over 3.5 eV more weakly than a lone one in rev-vdW-DF2, so those rows are forced packings. A real layer may saturate well before that, or take up more by rebuilding the face further.", "whether_the_methods_agree_on_further_copies": {"margin_eV": 0.05, "on_each_member's_sign": {"agree": 7, "disagree": 0}, "on_each_pair's_order": {"agree": 18, "disagree": 1, "too_close_to_tell": 2}}, "doubts": ["Some of these results are doubtful; see the notes after them."], "notes_on_the_results": {"doubts": ["With 8 in the cell, atoms of the slab move by up to 1.6 Å, which the listed structures don't show. So those energies include a lifting of atoms or a rebuilding of the face, which wasn't searched for itself. They can lie several eV a cell above the lowest, so no further copy's energy is listed between such a row and the next."]}, "run_times": ["a search for a fragment's layers with the learned potential PET-MAD (144 atoms): 3,455 s on 16 vCPUs (AMD EPYC).", "anneals by molecular dynamics, and relaxations with a learned potential, and not DFT, 8 runs (81 to 144 atoms): 66 to 134 s each on one shared H100.", "relaxations with a learned potential, and not DFT, 8 runs (81 to 144 atoms): 1 to 4 s each on one shared H100.", "rev-vdW-DF2 relaxation of a slab in our DFT code, 35 runs (72 to 144 atoms): 31 to 1,211 s each on 16 vCPUs (AMD EPYC, Intel Xeon).", "rev-vdW-DF2 single point on a slab in our DFT code, with a search for lower electronic states, 10 runs (72 to 144 atoms): 14 to 1,113 s each on 16 vCPUs (AMD EPYC, Intel Xeon).", "r²SCAN+rVV10 single point on a slab in our DFT code, with a search for lower electronic states, 9 runs (72 to 144 atoms): 104 to 288 s each on 16 vCPUs (AMD EPYC, Intel Xeon).", "optB88-vdW single point on a slab in our DFT code, with a search for lower electronic states, 9 runs (72 to 144 atoms): 31 to 85 s each on 16 vCPUs (AMD EPYC, Intel Xeon).", "RPBE single point on a slab in our DFT code, with a search for lower electronic states, 9 runs (72 to 144 atoms): 27 to 76 s each on 16 vCPUs (AMD EPYC, Intel Xeon)."]}